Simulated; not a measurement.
{"formula": "TeO2", "space_group": "P4_12_12", "property": "dielectric response", "method": {"name": "r²SCAN perturbation theory, at 0 K", "program": "dft", "known_error": "In our tests against measurements, in r²SCAN, electronic permittivities of main-group and closed-shell compounds were typically 4% too high (65 crystals), and static ones from 20 to 40 were 16% off (20, mostly measured at room temperature)."}, "notes": ["The indices and the reflectance, at normal incidence, hold well below the gap and above the vibrations, and the polarisability is by Clausius and Mossotti's relation. A single permittivity is a mean over directions, and the single index and the reflectance follow from the mean electronic permittivity. The principal indices are listed lowest first, and the birefringence is their spread.", "Tensors have x along a and y in the plane of a and b, and a Born tensor is that of the atom at its site's listed position, with a row for each direction of the field.", "The listed frequencies are harmonic, at Γ and transverse, with each degenerate set given once. Stability away from Γ wasn't calculated.", "The static permittivity is for a cell that keeps its shape, so it leaves out any part from a piezoelectric strain.", "The values leave out spin–orbit coupling.", "The remaining notes are on the crystal's structure and ground state.", "The gap in r²SCAN is typically 20 to 30% too narrow, by our tests."], "values": {"static_permittivity": 21.2, "electronic_permittivity": 5.01, "ionic_permittivity": 16.1, "refractive_index": 2.24, "principal_refractive_indices": [2.189, 2.189, 2.331], "birefringence": 0.141, "reflectance_below_the_gap": 0.146, "electronic_polarisability_Å3_per_formula_unit": 6.17, "static_permittivity_tensor": [[19.6, 0, 0], [0, 19.6, 0], [0, 0, 24.3]], "electronic_permittivity_tensor": [[4.79, 0, 0], [0, 4.79, 0], [0, 0, 5.43]], "born_charges_e": [{"site": "Te", "mean": 4.83, "tensor": [[4.66, -1.64, 0.2], [-1.64, 4.66, -0.2], [0.92, -0.92, 5.18]]}, {"site": "O", "mean": -2.42, "tensor": [[-2.04, -0.82, -0.35], [-1.53, -2.61, -0.86], [-1.23, -1.17, -2.59]]}], "infrared_active_frequencies_cm-1": [79, 116, 173, 212, 260, 295, 315, 327, 331, 584, 634, 761], "permittivity_that_each_adds": [3.66, 0.71, 4.28, 1.36, 0.49, 2.29, 1.12, 0.3, 0.03, 1.02, 0.77, 0.12], "other_optical_frequencies_cm-1": [56, 129, 148, 155, 178, 213, 229, 285, 376, 400, 587, 642, 780], "highest_polar_longitudinal_frequency_cm-1": 800}, "measured": ["The measured highest Raman-active phonon that isn't an LO mode is 786 cm⁻¹, at 85 K, by Raman scattering, on a single crystal (quoted by Ceriotti et al., arXiv:0803.4056, 2008).", "The measured static permittivity is 25.75, along c, at 4 K or below, by microwave whispering-gallery resonance, on a single crystal (Holt et al., arXiv:2607.08668, 2026).", "The measured static permittivity is 20.9, in the basal plane, at 4 K or below, by microwave whispering-gallery resonance, on a single crystal (Holt et al., arXiv:2607.08668, 2026).", "The measured refractive index is 2.348, for light of 1,060 nm polarised along c (quoted by Tretiakov et al., Acta Physica Polonica A, 2015).", "The measured refractive index is 2.204, for light of 1,060 nm polarised in the basal plane (quoted by Tretiakov et al., Acta Physica Polonica A, 2015).", "A measured frequency includes anharmonicity, which a harmonic one leaves out, and a mode that the measurement doesn't see can lie higher.", "A static permittivity can change greatly with temperature where a phonon is soft.", "An index that is measured with visible or near-infrared light lies above its long-wavelength limit, and the more so the nearer the light is to the gap.", "Measured: electronic permittivity 5.38 (alpha, tetragonal paratellurite, single crystal, along c, 300 K, FT-IR reflectance).", "Measured: highest zone-centre phonon 784 cm⁻¹ (alpha-TeO2 tetragonal, single crystal, polarized Raman).", "Measured: refractive index 2.26 (at 633 nm).", "Measured: refractive index 2.35.", "Measured: size of the birefringence 0.16 (paratellurite, single crystal, at 589 nm).", "Measured: static permittivity 23.44 (paratellurite, single crystal, 300 K).", "Measured: static permittivity 23.44 (single crystal).", "Measured: static permittivity 23.4 (single crystal, 298 K)."], "structure": {"cell": {"a": 4.845, "c": 7.704}, "sites": [["Te", "4a", 0.0299, 0.0299, 0], ["O", "8b", 0.1389, 0.262, 0.184]], "relaxed_in": "r²SCAN", "starting_structure": "a calculated one from the Materials Project"}, "ground_state": {"method": "r²SCAN", "program": "dft", "energy_above_hull_meV_per_atom": 0, "magnetic_order": "none"}, "notes_on_the_results": {"notes": ["Of the 16.1 that the ions add to the mean permittivity, 4.28 comes from the vibration at 173 cm⁻¹ (kinetic energy 62% Te and 38% O), 3.66 from that at 79 cm⁻¹ (78% Te and 22% O) and 2.29 from that at 295 cm⁻¹ (88% O and 12% Te). The polar vibrations' mean frequency, weighted by what each adds and taken over inverse squares, is 137 cm⁻¹.", "The lowest optical vibration's kinetic energy is 53% Te and 47% O, and the highest one's 95% O.", "The remaining notes are on the crystal's structure and ground state.", "The crystal's relaxation began in space group P2_12_12_1 with 12 atoms in the primitive cell, and ended within 0.03 Å of the higher symmetry of space group P4_12_12."]}, "run_times": {"this_property": ["r²SCAN DFPT Γ-point phonons, permittivity and Born charges with their ground state (12 atoms, 75 k-points, 144-point k-mesh for the field's response in a reduced basis): 5.7 min on 16 vCPUs (AMD EPYC)."]}}